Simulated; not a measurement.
{"formula": "CsAg2BiS3", "space_group": "P2_1/c", "property": "band gap under pressure", "method": {"name": "r²SCAN+rVV10, from cells of slightly less and more volume with the shape and atoms relaxed, at 0 K", "program": "dft", "known_error": "In our tests of r²SCAN on nine mostly stiff crystals without moments, the gap's dE/d ln V was on average 1.0 eV from the measured one and its dE/dP 7 meV per GPa, though a soft crystal's error per GPa can be many times that."}, "notes": ["The slopes leave out spin–orbit coupling, which can change them.", "The remaining notes are on the crystal's structure and ground state.", "r²SCAN+rVV10 puts Cu's and Ag's filled d levels too high, so such a compound's gap is typically 0.6 to 1.1 eV too narrow, and can close.", "With spin–orbit coupling a gap in r²SCAN+rVV10 is usually too narrow, so it needn't be nearer the real one than the gap without."], "caution": "Some of these results are doubtful; see the notes after them.", "structure": {"cell": {"a": 13.335, "b": 8.1, "c": 6.882, "beta": 99.57}, "sites": [["Cs", "4e", 0.1765, 0.1185, 0.318], ["Ag", "4e", 0.0861, 0.7468, 0.5308], ["Ag", "4e", 0.2646, 0.6419, 0.3505], ["Bi", "4e", 0.4972, 0.1296, 0.7538], ["S", "4e", 0.0866, 0.5443, 0.2771], ["S", "4e", 0.3759, 0.6378, 0.0482], ["S", "4e", 0.3783, 0.1243, 0.0446]], "relaxed_in": "r²SCAN+rVV10", "starting_structure": "a measured one from the Crystallography Open Database"}, "values": {"gap_slope_with_pressure_meV_per_GPa": 24.5, "gap_slope_with_log_volume_eV": -0.81, "least_direct_gap_slope_with_log_volume_eV": -0.37, "hydrostatic_bulk_modulus_GPa": 32.8}, "ground_state": {"method": "r²SCAN+rVV10", "program": "dft", "energy_above_hull_meV_per_atom": 0, "band_gap_eV": 1.33, "band_gap_with_spin_orbit_eV": 0.89, "magnetic_order": "none"}, "notes_on_the_results": {"notes": ["With 2% less and more volume (steps of 0.02 in ln V), and the shape and atoms relaxed, the pressure changes by +0.70 and −0.61 GPa, which is a bulk modulus of 32.8 GPa. Each 1% of volume changes a by 0.30%, b by 0.37% and c by 0.34%, and the angles too.", "The r²SCAN+rVV10 gap changes by +19 meV when squeezed and by −13 meV when stretched, so dE/d ln V is −0.81 eV and dE/dP is 24.5 meV per GPa.", "The least direct gap changes by +9 meV when squeezed and by −6 meV when stretched, so its dE/d ln V is −0.37 eV and its dE/dP is 11.4 meV per GPa.", "A slope of under 1 eV in the volume is within the method's error, so even its sign is unsure.", "The remaining notes are on the crystal's structure and ground state.", "The ground state's band edges weren't searched for again with spin–orbit coupling, so its gap with that may be too wide."]}, "run_times": {"this_property": ["r²SCAN+rVV10 relaxation in a fixed cell, 9 runs (28 atoms, 60 k-points): from 30 s (4 steps) to 2.3 min (6 steps) on 16 vCPUs, summing to 10 min.", "r²SCAN+rVV10 single point with band energies, 3 runs (28 atoms, 18 k-points, bands at 38 k-points): 19 to 50 s each on 16 vCPUs, summing to 94 s.", "Together these used 3.1 vCPU-hours."]}}